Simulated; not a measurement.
{"formula": "Rb2AgFeCl6", "space_group": "Fm-3m", "property": "magnetic ground state among collinear orders", "method": {"name": "r²SCAN+U+rVV10 (U = 2.5 eV on Fe)", "program": "dft", "known_error": "On oxides and halides with a U in our tests, it told rightly whether a magnet has a net moment or is an antiferromagnet in 158 of 184, missed measured ordered moments by 0.3 μB on average, and gave an order to 10 of 11 that really have none. Its competing phases and elements may have used any of our builds. Put on one zero, their energies agreed within 0.13 meV per atom in nine of ten, but about one magnetic run in fifty ended in another state."}, "notes": ["The moments are spins alone, and a site's is that within a sphere whose radius is about 0.4 of its atom's shortest bond.", "In our tests on five chlorides and bromides, the gap in r²SCAN with a U was up to 1.5 eV too narrow."], "caution": "Some of these results are doubtful; see the notes after them.", "structure": {"cell": {"a": 10.073}, "sites": [["Rb", "8c", 0.25, 0.25, 0.25], ["Ag", "4a", 0, 0, 0], ["Fe", "4b", 0.5, 0.5, 0.5], ["Cl", "24e", 0.2623, 0, 0]], "relaxed_in": "r²SCAN+U+rVV10 (U = 2.5 eV on Fe)", "starting_structure": "a calculated one from the Alexandria database"}, "values": {"magnetic_order": "antiferromagnetic", "kind_of_order_is_decided_in_this_method": true, "net_moment_μB_per_formula_unit": 0.0, "site_moments_μB": {"Fe": [3.99, -3.99], "Cl": [0.08, -0.08]}, "list_of_orders": [{"order": "the ground state's order (spins opposed in 2/3 of the Fe–Fe pairs at 7.13 Å)", "energy_meV_per_magnetic_atom": -51}, {"order": "spins opposed in half of the Fe–Fe pairs at 7.13 Å", "energy_meV_per_magnetic_atom": -43}, {"order": "parallel spins", "energy_meV_per_magnetic_atom": 0}, {"order": "no moments", "energy_meV_per_magnetic_atom": 2974}]}, "ground_state": {"method": "r²SCAN+U+rVV10", "program": "dft", "energy_above_hull_meV_per_atom": 0}, "notes_on_the_results": {"notes": ["By their coarse meshes of k-points, the list's energies can be several meV off.", "Spins are opposed in 2/3 of the Fe–Fe pairs at 7.12 Å and in none at 10.07 Å. The spins form alternating (100) layers, 5.0 Å apart. With its spins parallel, the net moment is 5.00 μB per formula unit, which counts the spin outside the spheres too.", "This is the lowest state found from four collinear starts. The list's distances and energies, per Fe, are from rougher runs with fewer k-points, on the structure relaxed from parallel spins. With the two compared states relaxed and with the full k-points, this state lies 53 meV per Fe below parallel spins. In the list, the state at +2974 is a metal.", "In its magnetic order, a distortion strains the crystal by up to 0.5% and shifts atoms by up to 0.01 Å, which is averaged out in the structure that is given."]}}